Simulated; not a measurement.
{"series": "Permittivity and gap: perovskite CaTiO₃ with 5 M for Ti in 8 formula units, with its cations in a quasi-random order, stress-free", "what_changes": "M", "about": "These values are gathered from the members' own records, and the series may have further members that aren't given here. A pair of members is compared in the methods that have both. The methods disagree on it if two put it in opposite orders, each by more than any stated margin, and it's otherwise too close to tell if one is within that margin. Signs are counted likewise. A percentage is null where the mean size is within the margin. Agreement between methods doesn't show that they're right.", "quantities": [{"quantity": "1000 over the mean static permittivity", "methods_and_checks": ["DFT in VASP at 0 K, in small ordered cells, from structures that the learned potential PET-MAD proposed. Each functional has its own relaxations. A ferroelectric cell's permittivity is that of one frozen domain. So a dopant or strain that makes it more polar can lower it here, and yet raise it at room temperature, by bringing the Curie point nearer. No such permittivity has a check against measurements. Of the checks against measurements that bear on such cells, r²SCAN+rVV10 passed 2 and missed 1, as the members' records say. It missed the check of changes with doping and alloying. A doped cell is one arrangement in one shape of cell, either of which can decide the sign of a change. Undoped CaTiO₃'s permittivity in r²SCAN+rVV10 is about 290 to 590 along its axes, against a measured 170 at room temperature (quoted by Železný and others)."], "members": [{"member": "Hf", "note": "As the cell repeats, its remaining Ti atoms form endless sheets of sites under 4 Å apart. By formal charges, its ions' shifts give a polarisation in µC/cm² of 6 in r²SCAN+rVV10, 6.2 in PBEsol and 5.2 in the LDA. Its own record lists a doubt.", "r²SCAN+rVV10": 27.3, "PBEsol": 25.2, "LDA": 26.2}, {"member": "Sn", "note": "As the cell repeats, its remaining Ti atoms form endless sheets of sites under 4 Å apart. By formal charges, its ions' shifts give a polarisation in µC/cm² of 4.9 in r²SCAN+rVV10, 5.4 in PBEsol and 3.9 in the LDA. Its own record lists a doubt.", "r²SCAN+rVV10": 36.6, "PBEsol": 35.7, "LDA": 31.5}, {"member": "Zr", "note": "As the cell repeats, its remaining Ti atoms form endless sheets of sites under 4 Å apart. By formal charges, its ions' shifts give a polarisation in µC/cm² of 6.2 in r²SCAN+rVV10, 6.2 in PBEsol and 5.2 in the LDA. Its own record lists a doubt.", "r²SCAN+rVV10": 23.0, "PBEsol": 21.0, "LDA": 23.0}], "agreement": {"margin": 0.5, "all methods": {"on_each_member's_sign": {"agree": 3, "disagree": 0}, "on_each_pair's_order": {"agree": 3, "disagree": 0}}, "PBEsol against r²SCAN+rVV10": {"on_each_member's_sign": {"agree": 3, "disagree": 0}, "on_each_pair's_order": {"agree": 3, "disagree": 0}, "mean_difference": -1.67, "mean_absolute_difference_as_percent_of_the_mean_size": 5.8, "mean_absolute_difference_in_changes_between_members_as_percent_of_their_mean_size": 8.8}, "LDA against r²SCAN+rVV10": {"on_each_member's_sign": {"agree": 3, "disagree": 0}, "on_each_pair's_order": {"agree": 3, "disagree": 0}, "mean_difference": -2.07, "mean_absolute_difference_as_percent_of_the_mean_size": 7.1, "mean_absolute_difference_in_changes_between_members_as_percent_of_their_mean_size": 37.5}}}, {"quantity": "the permittivity between fields of ±1 MV/cm along the most polarisable axis", "methods_and_checks": ["DFT in VASP at 0 K, in small ordered cells, from structures that the learned potential PET-MAD proposed. Each functional has its own relaxations. For such cells it has no check against measurements. A doped cell is one arrangement in one shape of cell, either of which can decide the sign of a change."], "members": [{"member": "Hf", "note": "As the cell repeats, its remaining Ti atoms form endless sheets of sites under 4 Å apart. Its own record lists a doubt.", "r²SCAN+rVV10": 41.5, "PBEsol": 45.5, "LDA": 46.2}, {"member": "Sn", "note": "As the cell repeats, its remaining Ti atoms form endless sheets of sites under 4 Å apart. The field switches it in r²SCAN+rVV10 and the LDA. Its own record lists a doubt.", "r²SCAN+rVV10": 88.7, "PBEsol": 37.0, "LDA": 80.5}, {"member": "Zr", "note": "As the cell repeats, its remaining Ti atoms form endless sheets of sites under 4 Å apart. Its own record lists a doubt.", "r²SCAN+rVV10": 50.2, "PBEsol": 56.1, "LDA": 53.0}], "agreement": {"margin": 1.5, "all methods": {"on_each_member's_sign": {"agree": 3, "disagree": 0}, "on_each_pair's_order": {"agree": 1, "disagree": 2}}, "PBEsol against r²SCAN+rVV10": {"on_each_member's_sign": {"agree": 3, "disagree": 0}, "on_each_pair's_order": {"agree": 1, "disagree": 2}, "mean_difference": -13.9, "mean_absolute_difference_as_percent_of_the_mean_size": 34.1, "mean_absolute_difference_in_changes_between_members_as_percent_of_their_mean_size": 122.0}, "LDA against r²SCAN+rVV10": {"on_each_member's_sign": {"agree": 3, "disagree": 0}, "on_each_pair's_order": {"agree": 3, "disagree": 0}, "mean_difference": -0.233, "mean_absolute_difference_as_percent_of_the_mean_size": 8.7, "mean_absolute_difference_in_changes_between_members_as_percent_of_their_mean_size": 27.3}}}, {"quantity": "the gap, in eV", "methods_and_checks": ["DFT in VASP at 0 K, in small ordered cells, from structures that the learned potential PET-MAD proposed. Each functional has its own relaxations, but for the hybrids and any G₀W₀, which are on the r²SCAN+rVV10 structures. Of the checks against measurements that bear on such cells, HSE06 passed 1 and missed none, as the members' records say. A doped cell is one arrangement in one shape of cell, either of which can decide the sign of a change."], "members": [{"member": "Hf", "note": "As the cell repeats, its remaining Ti atoms form endless sheets of sites under 4 Å apart. Its own record lists a doubt.", "r²SCAN+rVV10": 3.35, "PBEsol": 2.97, "LDA": 2.86, "HSE06": 4.55, "dielectric-dependent hybrid": 4.85}, {"member": "Sn", "note": "As the cell repeats, its remaining Ti atoms form endless sheets of sites under 4 Å apart. Its own record lists a doubt.", "r²SCAN+rVV10": 3.55, "PBEsol": 3.22, "LDA": 3.15, "HSE06": 4.78, "dielectric-dependent hybrid": 5.14}, {"member": "Zr", "note": "As the cell repeats, its remaining Ti atoms form endless sheets of sites under 4 Å apart. Its own record lists a doubt.", "r²SCAN+rVV10": 3.42, "PBEsol": 3.02, "LDA": 2.92, "HSE06": 4.62, "dielectric-dependent hybrid": 4.88}], "agreement": {"margin": 0.02, "all methods": {"on_each_member's_sign": {"agree": 3, "disagree": 0}, "on_each_pair's_order": {"agree": 3, "disagree": 0}}, "PBEsol against r²SCAN+rVV10": {"on_each_member's_sign": {"agree": 3, "disagree": 0}, "on_each_pair's_order": {"agree": 3, "disagree": 0}, "mean_difference": -0.37, "mean_absolute_difference_as_percent_of_the_mean_size": 10.8, "mean_absolute_difference_in_changes_between_members_as_percent_of_their_mean_size": 35.0}, "LDA against r²SCAN+rVV10": {"on_each_member's_sign": {"agree": 3, "disagree": 0}, "on_each_pair's_order": {"agree": 3, "disagree": 0}, "mean_difference": -0.463, "mean_absolute_difference_as_percent_of_the_mean_size": 13.5, "mean_absolute_difference_in_changes_between_members_as_percent_of_their_mean_size": 50.0}, "HSE06 against r²SCAN+rVV10": {"on_each_member's_sign": {"agree": 3, "disagree": 0}, "on_each_pair's_order": {"agree": 3, "disagree": 0}, "mean_difference": 1.21, "mean_absolute_difference_as_percent_of_the_mean_size": 35.2, "mean_absolute_difference_in_changes_between_members_as_percent_of_their_mean_size": 15.0}, "dielectric-dependent hybrid against r²SCAN+rVV10": {"on_each_member's_sign": {"agree": 3, "disagree": 0}, "on_each_pair's_order": {"agree": 3, "disagree": 0}, "mean_difference": 1.52, "mean_absolute_difference_as_percent_of_the_mean_size": 44.1, "mean_absolute_difference_in_changes_between_members_as_percent_of_their_mean_size": 65.0}}}]}